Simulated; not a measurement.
{"title": "SiH₄(g) + Cl* → H* + SiH₃Cl(g), at a surface Si atom that is rebonded to a step on Cl-covered Si(001)-2×1 with rebonded SB steps", "sort": "exchange with a surface group", "process": "epitaxy on Si from the vapour, or its doping, pretreatment or contamination", "equation": "SiH₄(g) + Cl* → H* + SiH₃Cl(g)", "surface": "Cl-covered Si(001)-2×1 with rebonded SB steps: a strip of the top layer, three dimers long, that repeats every eight surface spacings. The steps cross its dimer rows, and the lower terrace's first atoms are bonded to their edges. Each dangling bond bears Cl. The site is a surface Si atom that is rebonded to a step. In the equation, * marks a group on the surface.", "molecules": ["silane"], "series": [{"series": "exchange with a surface group, as the face changes (reaction: SiH₄(g) + Cl* → H* + SiH₃Cl(g); crystal: Si; cover of the other sites: Cl)", "what_changes": "the face", "here": "(001)-2×1 with rebonded SB steps, at a surface Si atom that is rebonded to a step"}, {"series": "exchange with a surface group, as the reaction changes (crystal: Si; face: (001)-2×1 with rebonded SB steps; cover of the other sites: Cl; at a surface Si atom that is rebonded to a step)", "what_changes": "the reaction", "here": "SiH₄(g) + Cl* → H* + SiH₃Cl(g)"}], "method": {"slab": "The slab has 7 atomic layers, and was built at the bulk's r²SCAN+rVV10 lattice constants. Its lowest two layers are held, as is the underside's ending of H. The top's reconstruction and cover were chosen, and weren't tested against others. For this record DFT relaxed all but the 128 held atoms of the slab's 296 (Si₂₀₄H₆₄Cl₂₈), in a periodic cell of 15.37 by 30.75 Å at 90° (4.73 nm²) that is 25 Å high.", "dft": "Plane-wave PAW DFT in our DFT code, with a cutoff of 510 eV (around which the plane waves fade out), the single k-point (0.25, 0.25), Gaussian smearing of 0.02 eV and a dipole correction. Each gas is one molecule in a box, at the same cutoff. Structures were converged on r²SCAN+rVV10's own forces, to 0.03 eV/Å unless a doubt says otherwise, by our optimiser, in which a learned potential only chooses the next point. Each energy is then a single point with a search for lower electronic states, magnetic ones included. The values in HSE06-D3(BJ), rev-vdW-DF2, RPBE and ωB97M-V are such single points on r²SCAN+rVV10's structures, and not those methods' own minima or saddles. RPBE has no dispersion term, so can put a state that dispersion binds, as it does a large adsorbed molecule, far too high.", "search": "Paths were searched with the potential PET-MAD (PET-MAD-S 1.6, learned from r²SCAN without spin), with D3(BJ) added. From 1 choice of reacting atoms it relaxed 112 poses with the bonds half made, tried to climb from 16 of them to saddles, and drove the bonds from 10 other starts, and found 7 paths, repeats included. 2 of the lowest paths were then tried in DFT. The record gives one that runs downhill from the gas if there is one, and otherwise the lowest, preferring those without side reactions. Each saddle has a negative curvature in DFT, and was followed down on both sides. A lower path, or another reaction altogether, may exist. Any barrier between the gas and the path's start wasn't searched for in DFT.", "clusters": "A value “on a cluster” is the slab's in ωB97M-V, plus the named method's less ωB97M-V's on H13ClSi5, which is cut from each structure around the reacting atoms, with H on its 9 cut bonds. A gas is its own cluster. Those runs are our DFT code's, all-electron and scalar-relativistic, with the functionals in x2c-TZVPPall with added diffuse functions, and with no counterpoise correction. CCSD(T) is on restricted Hartree–Fock orbitals, with a frozen core and frozen natural orbitals, in x2c-TZVPPall, and MP2 adds the step to x2c-QZVPPall with diffuse functions, without extrapolating. Whatever the cluster leaves out, such as most of a molecule's binding by dispersion, stays the hybrid's. As a test of the cut, the change from r²SCAN+rVV10 to ωB97M-V in the barrier differs by 0.04 eV between cluster and slab, or 2% of that value.", "zero_point_terms": "They are harmonic, from the vibrations of 10 atoms at and around the reacting bonds, with all the others held. Each is for r²SCAN+rVV10's own states, and needn't suit a method whose value is between others.", "warnings": "The optimiser's points go through the program's interface for dynamics, which can warn of a trajectory's energy whenever the search jumps to an unrelated structure. A real change of electronic state at a given structure shows against its single point, and is then listed as a doubt."}, "known_errors": ["This sort of step hasn't been checked against measurements. Where 17 of our saddles' energies from the gas were set against experiments, mostly for small molecules on silicon and metals, r²SCAN+rVV10 was off by 0.38 eV on average (70% of their mean size), and too low in 16. On the same structures the error was 0.30 eV (55%) in rev-vdW-DF2, 0.28 eV (51%) in RPBE.", "In 94 random steps of this kind, a second search with two to four times the tries found a path more than 0.1 eV lower, or one with no barrier, in 6, where barriers averaged 1.0 eV. Six slower ones hadn't ended, and neither search can find a mechanism that wasn't among its routes.", "On our structures, mostly of non-metals, VASP's single points repeated 133 of r²SCAN+rVV10's barriers to 0.008 eV on average (1% of their mean size), and 159 reaction energies to 0.012 eV (1%). A finer k-mesh moved such values by under 0.01 eV on average (under 1%), and by 0.17 eV at most.", "Energies are electronic ones, extrapolated to no smearing, with no zero-point, thermal or entropy terms and no spin–orbit coupling. They hold for this slab and coverage, and the slab's size wasn't varied for this case."], "reacting_bonds": {"site_and_mechanism": "the two bonds swap partners", "bonds_to_form": ["H298–Si23", "Si297–Cl295"], "bonds_to_break": ["H298–Si297", "Si23–Cl295"]}, "outcome": "One saddle was found on the path.", "values": [{"quantity": "barrier", "definition": "The energy of the saddle less that of the path's start.", "eV": {"r²SCAN+rVV10": 1.65, "CCSD(T) on a cluster": 1.83, "HSE06-D3(BJ)": 1.64, "rev-vdW-DF2": 1.55, "RPBE": 1.84, "ωB97M-V": 1.76}, "agreement": "The slab's 4 methods with dispersion span 0.21 eV, or 13% of r²SCAN+rVV10's value.", "zero_point_term_to_add_eV": {"r²SCAN+rVV10": -0.02}}, {"quantity": "saddle's energy from the gas", "definition": "The energy of the saddle less that of the reactants apart. It's negative where the saddle lies below the gas's level.", "eV": {"r²SCAN+rVV10": 1.4, "CCSD(T) on a cluster": 1.51, "HSE06-D3(BJ)": 1.31, "rev-vdW-DF2": 1.31, "RPBE": 2.08, "ωB97M-V": 1.42}, "agreement": "The slab's 4 methods with dispersion agree on the sign, and span 0.11 eV, or 8% of r²SCAN+rVV10's value. RPBE, without dispersion, has the same sign as r²SCAN+rVV10.", "zero_point_term_to_add_eV": {"r²SCAN+rVV10": 0.03}}, {"quantity": "reverse barrier", "definition": "The energy of the saddle less that of the path's end.", "eV": {"r²SCAN+rVV10": 1.47, "CCSD(T) on a cluster": 1.74, "HSE06-D3(BJ)": 1.46, "rev-vdW-DF2": 1.33, "RPBE": 1.38, "ωB97M-V": 1.67}, "agreement": "The slab's 4 methods with dispersion span 0.34 eV, or 23% of r²SCAN+rVV10's value.", "zero_point_term_to_add_eV": {"r²SCAN+rVV10": -0.04}}, {"quantity": "largest rise", "definition": "Each method's own largest rise from one state to a later one, between the reactants and the products, among the states that it calculated. In r²SCAN+rVV10 it's from the path's start to the saddle.", "eV": {"r²SCAN+rVV10": 1.65, "CCSD(T) on a cluster": 1.83, "HSE06-D3(BJ)": 1.64, "rev-vdW-DF2": 1.55, "RPBE": 2.08, "ωB97M-V": 1.76}, "agreement": "The slab's 4 methods with dispersion span 0.21 eV, or 13% of r²SCAN+rVV10's value.", "zero_point_term_to_add_eV": {"r²SCAN+rVV10": -0.02}}, {"quantity": "adsorption energy", "definition": "The energy of the path's start less that of the reactants apart. It's negative where the gas binds, before it reacts. Only places near the reacting sites were searched.", "eV": {"r²SCAN+rVV10": -0.26, "CCSD(T) on a cluster": -0.33, "HSE06-D3(BJ)": -0.32, "rev-vdW-DF2": -0.24, "RPBE": 0.24, "ωB97M-V": -0.34}, "agreement": "The slab's 4 methods with dispersion agree on the sign, and span 0.10 eV, or 38% of r²SCAN+rVV10's value. RPBE, without dispersion, has the opposite sign to r²SCAN+rVV10.", "zero_point_term_to_add_eV": {"r²SCAN+rVV10": 0.05}}, {"quantity": "reaction energy", "definition": "The energy of the products apart less that of the reactants apart. It's negative where the step releases energy. The surface after was relaxed from this path's end, and may not be in its lowest form.", "eV": {"r²SCAN+rVV10": -0.02, "CCSD(T) on a cluster": -0.05, "HSE06-D3(BJ)": 0.02, "rev-vdW-DF2": 0.02, "RPBE": -0.14, "ωB97M-V": -0.04}, "agreement": "The slab's 4 methods with dispersion lie on both sides of zero, and span 0.06 eV.", "zero_point_term_to_add_eV": {"r²SCAN+rVV10": 0.04}}, {"quantity": "reaction energy before anything leaves", "definition": "The energy of the path's end less that of the reactants apart.", "eV": {"r²SCAN+rVV10": -0.07, "CCSD(T) on a cluster": -0.24, "HSE06-D3(BJ)": -0.15, "rev-vdW-DF2": -0.02, "RPBE": 0.69, "ωB97M-V": -0.25}, "agreement": "The slab's 4 methods with dispersion agree on the sign, and span 0.23 eV. RPBE, without dispersion, has the opposite sign to r²SCAN+rVV10.", "zero_point_term_to_add_eV": {"r²SCAN+rVV10": 0.07}}, {"quantity": "desorption energy of what leaves", "definition": "The energy of the products apart less that of the path's end. It includes the surface's relaxation afterwards, and no barrier to it was searched for.", "eV": {"r²SCAN+rVV10": 0.05, "CCSD(T) on a cluster": 0.19, "HSE06-D3(BJ)": 0.16, "rev-vdW-DF2": 0.04, "RPBE": -0.84, "ωB97M-V": 0.21}, "agreement": "The slab's 4 methods with dispersion agree on the sign, and span 0.17 eV. RPBE, without dispersion, has the opposite sign to r²SCAN+rVV10.", "zero_point_term_to_add_eV": {"r²SCAN+rVV10": -0.04}}], "rate_constants": {"about": "log₁₀ of rates in s⁻¹ over one saddle at one site, by harmonic transition-state theory. Each takes its method's energies, and r²SCAN+rVV10's quantum vibrations of the atoms that the zero-point terms cover, with those under 50 cm⁻¹ raised to that. The spread is that of the methods with dispersion. It isn't the whole error, since tunnelling, other paths, anharmonic motion and the other atoms' entropy are left out. None is given where a barrier is too low for the theory, or from a molecule that the method binds by under 3kT. They haven't been checked against measurements, and aren't rates of growth or etching.", "tables": [{"of": "From the gas over the saddle. It's for a free site and an ideal gas at 1 Torr, and holds while adsorbed molecules mostly desorb again. None is given where they would mostly fill the site.", "rates": [{"celsius": 400, "log10_per_second": {"r²SCAN+rVV10": -7.8, "CCSD(T) on a cluster": -8.6, "HSE06-D3(BJ)": -7.2, "rev-vdW-DF2": -7.2, "RPBE": -12.9, "ωB97M-V": -8.0}, "spread_in_decades": 1.4}, {"celsius": 600, "log10_per_second": {"r²SCAN+rVV10": -5.2, "CCSD(T) on a cluster": -5.9, "HSE06-D3(BJ)": -4.7, "rev-vdW-DF2": -4.7, "RPBE": -9.1, "ωB97M-V": -5.4}, "spread_in_decades": 1.2}, {"celsius": 800, "log10_per_second": {"r²SCAN+rVV10": -3.6, "CCSD(T) on a cluster": -4.1, "HSE06-D3(BJ)": -3.2, "rev-vdW-DF2": -3.2, "RPBE": -6.8, "ωB97M-V": -3.7}, "spread_in_decades": 0.9}, {"celsius": 1000, "log10_per_second": {"r²SCAN+rVV10": -2.4, "CCSD(T) on a cluster": -2.8, "HSE06-D3(BJ)": -2.1, "rev-vdW-DF2": -2.1, "RPBE": -5.1, "ωB97M-V": -2.5}, "spread_in_decades": 0.7}]}, {"of": "From the path's start over the saddle. The molecule can desorb instead, so this doesn't rank gases by how readily they react.", "rates": [{"celsius": 400, "log10_per_second": {"r²SCAN+rVV10": -0.2, "CCSD(T) on a cluster": -1.5, "HSE06-D3(BJ)": 0.0, "rev-vdW-DF2": 0.6, "RPBE": null, "ωB97M-V": -1.0}, "spread_in_decades": 2.1}, {"celsius": 600, "log10_per_second": {"r²SCAN+rVV10": null, "CCSD(T) on a cluster": 1.6, "HSE06-D3(BJ)": 2.7, "rev-vdW-DF2": null, "RPBE": null, "ωB97M-V": 2.0}}, {"celsius": 800, "log10_per_second": {"r²SCAN+rVV10": null, "CCSD(T) on a cluster": 3.5, "HSE06-D3(BJ)": null, "rev-vdW-DF2": null, "RPBE": null, "ωB97M-V": 3.9}}]}, {"of": "Backwards from the path's end over the saddle. The molecule can desorb instead, so this doesn't rank gases by how readily they react.", "rates": [{"celsius": 400, "log10_per_second": {"r²SCAN+rVV10": null, "CCSD(T) on a cluster": null, "HSE06-D3(BJ)": null, "rev-vdW-DF2": null, "RPBE": null, "ωB97M-V": 0.5}}]}]}, "states": {"about": "All of these are r²SCAN+rVV10's, unless a key names another method. An atom's number is its place in the cell, and a bonded neighbour is any atom within about 1.3 times the sum of the covalent radii, which at a saddle can be a mere contact. Energies count from the surface before the step, with any arriving gas far away. An imaginary wavenumber is from DFT's curvature along a direction that the optimiser's model gave, so its size is a lower limit. Stiff vibrations are the harmonic ones above 1300 cm⁻¹, of the atoms around the reacting bonds alone. Bader's charges are left out where their basins were doubtful, and on a slab with covalent bonds between like atoms, where their signs can mislead. Löwdin's are on another scale, and are too positive by the electrons that their orbitals miss, as their mean shows. A slab's gap and edges are those of the whole thin slab at its k-points, surface states and underside included, so they aren't the material's own. Those points omit Γ, so they can overstate even the slab's gap, and serve only to compare states. Where a molecule has no bound empty level, its LUMO is a state of its box. The dipole is the whole cell's, and is positive where its positive end is on top.", "in_order": [{"state": "the surface before the step", "is": "a minimum", "lengths_Å": {"Si23–Cl295": 2.06}, "bonded_neighbours_Å": {"Si23": "Cl295 2.06, Si55 2.39, Si54 2.40, Si27 2.51", "Cl295": "Si23 2.06"}, "loewdin_charges_e": {"Si23": 0.4, "Cl295": -0.2, "mean of all atoms": 0.04}, "gap_eV": {"r²SCAN+rVV10": 1.31, "HSE06-D3(BJ)": 1.76}, "band_edges_from_the_vacuum_eV": {"r²SCAN+rVV10": {"highest_filled": -6.2, "lowest_empty": -4.89}, "HSE06-D3(BJ)": {"highest_filled": -6.53, "lowest_empty": -4.76}}, "dipole_e_Å": -2.15}, {"state": "the arriving gas", "is": "a molecule of SiH₄", "lengths_Å": {"H298–Si297": 1.48}, "stiff_vibrations_per_cm": [2237, 2242, 2243, 2244], "bonded_neighbours_Å": {"Si297": "H300 1.48, H299 1.48, H298 1.48, H301 1.48", "H298": "Si297 1.48"}, "loewdin_charges_e": {"Si297": 0.56, "H298": -0.08, "mean of all atoms": 0.05}, "homo_lumo_gap_eV": {"r²SCAN+rVV10": 8.81, "HSE06-D3(BJ)": 9.0}}, {"state": "the path's start", "is": "a minimum", "energy_eV": -0.26, "lengths_Å": {"H298–Si23": 3.77, "Si297–Cl295": 3.49, "H298–Si297": 1.49, "Si23–Cl295": 2.07}, "stiff_vibrations_per_cm": [2177, 2240, 2248, 2249], "bonded_neighbours_Å": {"Si23": "Cl295 2.07, Si55 2.39, Si54 2.39, Si27 2.52", "Cl295": "Si23 2.07", "Si297": "H301 1.48, H300 1.48, H299 1.48, H298 1.49", "H298": "Si297 1.49"}, "loewdin_charges_e": {"Si23": 0.4, "Cl295": -0.2, "Si297": 0.54, "H298": -0.13, "mean of all atoms": 0.04}, "gap_eV": {"r²SCAN+rVV10": 1.32, "HSE06-D3(BJ)": 1.77}, "dipole_e_Å": -2.12}, {"state": "the saddle", "is": "a saddle", "energy_eV": 1.4, "lengths_Å": {"H298–Si23": 1.61, "Si297–Cl295": 2.52, "H298–Si297": 1.67, "Si23–Cl295": 2.52}, "angles_deg": {"Si297–H298–Si23": 138, "Cl295–Si23–H298": 74, "H298–Si297–Cl295": 73, "Si23–Cl295–Si297": 75}, "imaginary_wavenumber_per_cm": 254, "stiff_vibrations_per_cm": [1749, 2153, 2267, 2304], "bonded_neighbours_Å": {"Si23": "H298 1.61, Si55 2.36, Si54 2.39, Si27 2.59, Cl295 2.52", "Cl295": "Si23 2.52, Si297 2.52", "Si297": "H301 1.47, H299 1.47, H300 1.49, H298 1.67, Cl295 2.52", "H298": "Si23 1.61, Si297 1.67"}, "loewdin_charges_e": {"Si23": 0.36, "Cl295": -0.37, "Si297": 0.74, "H298": -0.11, "mean of all atoms": 0.04}, "gap_eV": {"r²SCAN+rVV10": 1.31, "HSE06-D3(BJ)": 1.75}, "dipole_e_Å": -1.93}, {"state": "the path's end", "is": "a minimum", "energy_eV": -0.07, "lengths_Å": {"H298–Si23": 1.49, "Si297–Cl295": 2.07, "H298–Si297": 2.92, "Si23–Cl295": 3.51}, "stiff_vibrations_per_cm": [2199, 2252, 2266, 2272], "bonded_neighbours_Å": {"Si23": "H298 1.49, Si55 2.38, Si54 2.40, Si27 2.47", "Cl295": "Si297 2.07", "Si297": "H299 1.48, H301 1.48, H300 1.48, Cl295 2.07", "H298": "Si23 1.49"}, "loewdin_charges_e": {"Si23": 0.2, "Cl295": -0.25, "Si297": 0.76, "H298": -0.05, "mean of all atoms": 0.04}, "gap_eV": {"r²SCAN+rVV10": 1.32, "HSE06-D3(BJ)": 1.77}, "dipole_e_Å": -1.87}, {"state": "the surface after the step", "is": "a minimum", "lengths_Å": {"H298–Si23": 1.49}, "stiff_vibrations_per_cm": [2186], "bonded_neighbours_Å": {"Si23": "H298 1.49, Si55 2.38, Si54 2.40, Si27 2.50", "H298": "Si23 1.49"}, "loewdin_charges_e": {"Si23": 0.19, "H298": -0.02, "mean of all atoms": 0.04}, "gap_eV": {"r²SCAN+rVV10": 1.31, "HSE06-D3(BJ)": 1.76}, "band_edges_from_the_vacuum_eV": {"r²SCAN+rVV10": {"highest_filled": -6.19, "lowest_empty": -4.87}, "HSE06-D3(BJ)": {"highest_filled": -6.51, "lowest_empty": -4.74}}, "dipole_e_Å": -2.1}, {"state": "the leaving gas", "is": "a molecule of SiH₃Cl", "lengths_Å": {"Si297–Cl295": 2.05}, "stiff_vibrations_per_cm": [2246, 2256, 2257], "bonded_neighbours_Å": {"Cl295": "Si297 2.05", "Si297": "H301 1.48, H300 1.48, H299 1.48, Cl295 2.05"}, "loewdin_charges_e": {"Cl295": -0.26, "Si297": 0.8, "mean of all atoms": 0.06}, "homo_lumo_gap_eV": {"r²SCAN+rVV10": 7.31, "HSE06-D3(BJ)": 7.87}}]}, "structures": {"about": "Positions in Å of the reacting groups and the atoms that hold them, with the vacuum along +z. The slab is periodic in its plane, so two bonded atoms may be printed a cell apart. The minima and saddles are r²SCAN+rVV10's.", "the path's start": "Si23 7.70 10.61 13.73; Si27 7.74 13.12 13.61; Si54 5.76 9.87 12.54; Si55 9.61 9.84 12.52; Cl295 7.68 9.81 15.63; Si297 9.08 12.13 17.85; H298 9.48 12.49 16.46; H299 9.63 10.79 18.17; H300 9.63 13.13 18.79; H301 7.61 12.10 17.94", "the saddle": "Si23 7.73 10.54 13.69; Si27 7.74 13.12 13.59; Si54 5.74 9.89 12.53; Si55 9.64 9.86 12.47; Cl295 7.64 8.18 14.58; Si297 7.98 9.63 16.61; H298 8.00 10.64 15.28; H299 8.88 8.55 17.02; H300 8.49 10.88 17.27; H301 6.55 9.48 16.94", "the path's end": "Si23 7.70 10.70 13.75; Si27 7.73 13.16 13.55; Si54 5.78 9.89 12.55; Si55 9.60 9.88 12.57; Cl295 9.28 7.89 15.13; Si297 8.51 8.21 17.03; H298 7.65 10.30 15.18; H299 9.01 7.12 17.89; H300 9.01 9.52 17.47; H301 7.04 8.21 16.92"}, "run_times": ["relaxations with the learned potential PET-MAD and D3(BJ) (296 atoms): 41 s on 8 vCPUs (Intel Xeon).", "search for the step's paths with the learned potential PET-MAD and D3(BJ) (301 atoms): 8,501 s on 16 vCPUs (AMD EPYC).", "r²SCAN+rVV10 relaxation in our DFT code, with the learned potential PET-MAD choosing the steps, 3 runs (296 to 301 atoms): 109 to 302 s each on 16 vCPUs (AMD EPYC, Intel Xeon).", "a run of our DFT code that needed more memory, 8 runs (296 to 301 atoms): 153 to 416 s each on 16 vCPUs (AMD EPYC, Intel Xeon).", "r²SCAN+rVV10 single point in our DFT code, with a search for lower electronic states, 6 runs (296 to 301 atoms): 164 to 267 s each on 32 vCPUs (AMD EPYC).", "r²SCAN+rVV10 relaxation of a molecule in our DFT code, with the learned potential PET-MAD choosing the steps, 2 runs (5 atoms): 19 to 27 s each on 8 vCPUs (AMD EPYC).", "r²SCAN+rVV10 single point of a molecule in our DFT code, with a search for lower electronic states, 2 runs (5 atoms): 17 to 20 s each on 8 vCPUs (AMD EPYC).", "r²SCAN+rVV10 search for saddles and their ends in our DFT code, with the learned potential PET-MAD choosing the steps (301 atoms): 2,444 s on 16 vCPUs (AMD EPYC).", "rev-vdW-DF2 single point of a molecule in our DFT code, with a search for lower electronic states, 2 runs (5 atoms): 10 to 18 s each on 8 vCPUs (AMD EPYC).", "RPBE single point of a molecule in our DFT code, with a search for lower electronic states, 2 runs (5 atoms): 6 to 23 s each on 8 vCPUs (AMD EPYC, Intel Xeon).", "HSE06-D3(BJ) single point of a molecule in our DFT code, with a search for lower electronic states, 2 runs (5 atoms): 15 to 21 s each on 8 vCPUs (AMD EPYC).", "ωB97M-V single point of a molecule in our DFT code, with a search for lower electronic states, 2 runs (5 atoms): 37 to 55 s each on 8 vCPUs (AMD EPYC).", "rev-vdW-DF2 single point in our DFT code, with a search for lower electronic states (296 atoms): 181 s on 32 vCPUs (AMD EPYC).", "RPBE single point in our DFT code, with a search for lower electronic states (296 atoms): 215 s on 16 vCPUs (AMD EPYC).", "HSE06-D3(BJ) single point in our DFT code, with a search for lower electronic states (296 atoms): 49 s on one H200.", "ωB97M-V single point in our DFT code, with a search for lower electronic states (296 atoms): 232 s on one H200.", "rev-vdW-DF2 single points on 4 structures in our DFT code, with a search for lower electronic states (301 atoms): 898 s on 32 vCPUs (AMD EPYC).", "RPBE single points on 4 structures in our DFT code, with a search for lower electronic states (301 atoms): 1,479 s on 16 vCPUs (AMD EPYC).", "HSE06-D3(BJ) single points on 4 structures in our DFT code, with a search for lower electronic states (301 atoms): 187 s on one H200.", "ωB97M-V single points on 4 structures in our DFT code, with a search for lower electronic states (301 atoms): 981 s on one H100.", "r²SCAN+rVV10 force constants by finite differences in our DFT code, 5 runs (296 to 301 atoms): 1,188 to 3,241 s each on 16 vCPUs (AMD EPYC, Intel Xeon).", "r²SCAN+rVV10 force constants by finite differences in our DFT code, 2 runs (5 atoms): 48 to 142 s each on 8 vCPUs (AMD EPYC, Intel Xeon).", "single points of a molecule or a capped cluster in HSE06-D3(BJ), ωB97M-V, r²SCAN+rVV10, in a triple-zeta basis, in our DFT code, 7 runs (5 to 19 atoms): 3 to 20 s each on 8 vCPUs (AMD EPYC).", "CCSD(T) of a molecule or a capped cluster in a triple-zeta basis, with MP2 in a quadruple-zeta one, in our DFT code, 4 runs (5 to 14 atoms): 4 to 66 s each on 8 vCPUs (AMD EPYC).", "CCSD(T) of a molecule or a capped cluster in a triple-zeta basis, with MP2 in a quadruple-zeta one, in our DFT code, 3 runs (19 atoms): 52 to 79 s each on 16 vCPUs (AMD EPYC)."]}